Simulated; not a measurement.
{"formula": "RhICl2", "space_group": "C2/m", "property": "refractive index and optical absorption", "method": {"name": "r²SCAN+rVV10 by independent particles, moved to HSE06's gap, without excitons, local fields, phonons or spin–orbit coupling", "program": "dft", "known_error": "In our tests on 54 crystals with direct gaps over 1.2 eV, it missed the refractive index measured below the gap by 3% on average, while Abbe numbers were about a quarter too high, and absorption near the edge was often only half the measured."}, "notes": ["Local fields would lower the index and the absorption most for light polarised perpendicular to its layers. In our tests on four layered semiconductors, that index less the one within the layers was 0.2 to 0.6 too high, so a large birefringence may be half the real one, and a small one many times too small or of the wrong sign. If p, d or f levels of I form a band edge, spin–orbit coupling mixes them, which can brighten a weak or forbidden transition, though not one that parity forbids.", "The onsets share the error of HSE06's gap. In our tests on 13 compounds of Ru, Rh or Os without moments, to which it gave under 2.3 eV, HSE06's gap was always wider than the measured one, by 0.35 eV on average.", "Coordinates of k are in the reciprocal axes of the conventional cell.", "The remaining notes are on the crystal's structure and ground state.", "In our tests on compounds of Rh, Ir, Pd, Pt or Au with oxygen or a halogen, the gap in r²SCAN+rVV10 was typically 30 to 50% narrower than HSE06's, which may itself be too wide."], "values": {"refractive_index_at_long_wavelengths": 2.48, "electronic_permittivity": 6.17, "refractive_index_at_589_nm": 2.76, "refractive_index_at_589_nm_by_polarisation": {"at 23° from c": 2.46, "at 36° from a": 2.84, "along b": 2.94}, "birefringence_at_long_wavelengths": 0.355, "birefringence_at_589_nm": 0.474, "abbe_number": null, "onset_of_direct_absorption_at_1_per_μm_eV": 2.51, "onset_above_band_gap_eV": 0.39, "onset_of_direct_absorption_at_10_per_μm_eV": 2.84, "direct_absorption_at_589_nm_per_μm": 0, "efficiency_of_an_ideal_solar_cell_0.5_μm_thick_by_direct_absorption_percent": 10.8}, "structure": {"cell": {"a": 6.068, "b": 11.241, "c": 6.125, "beta": 103.82}, "sites": [["Rh", "4g", 0, 0.1715, 0], ["I", "4i", 0.2225, 0, 0.2477], ["Cl", "8j", 0.2355, 0.3194, 0.2241]], "relaxed_in": "r²SCAN+rVV10", "starting_structure": "a calculated one from the Open Quantum Materials Database"}, "ground_state": {"method": "r²SCAN+rVV10", "program": "dft", "energy_above_hull_meV_per_atom": 3, "magnetic_order": "none"}, "notes_on_the_results": {"notes": ["Every transition is moved up by 1.04 eV, which makes the least direct gap 2.32 eV, as in HSE06. The band gap in HSE06 is 2.12 eV, and without phonons nothing is absorbed between the two.", "The transition across r²SCAN+rVV10's least direct gap, at the zone-boundary point k = (0, 1, 0), is forbidden or nearly so: its Kane energy 2|p|²/m is under 0.01 eV. The first transition at that point whose mean Kane energy is 1 eV or more lies 2.65 eV higher.", "The polarisations' onsets lie close together: their spread, from where one reaches 1 per μm to where all do, is 0.07 eV.", "Up to 9 eV, the mean ε₂, smoothed by 0.1 eV, has peaks of 8.8 at 4.3 eV and 6.0 at 5.5 eV.", "The mean index rises by 0.3786 from 656 to 486 nm, for an Abbe number of 4.6, which doesn't count, since the crystal absorbs at or near those wavelengths.", "Sunlight (AM1.5G) offers 12.1 mA/cm² above the band gap of 2.12 eV, of which a film 500 nm thick on a mirror, with no reflection at its front, absorbs 6.5 by direct transitions. With only the radiative loss of a perfect absorber with that gap, a film's efficiency would be 10.8%."]}, "run_times": {"this_property": ["HSE06 single point with band energies (8 atoms, 80 k-points, bands at 6 k-points): 29 s on 16 vCPUs (Intel Xeon).", "r²SCAN+rVV10 single point with independent-particle optics (8 atoms, 96 k-points, 48-point k-mesh for the optics, 96 bands, k·p interpolation between the k-points): 73 s on 4 vCPUs (Intel Xeon).", "r²SCAN+rVV10 single point with independent-particle optics (8 atoms, 96 k-points, 1 k-point for the optics, 23 empty bands): 44 s on 4 vCPUs (Intel Xeon).", "Together these used 16 vCPU-minutes."]}}